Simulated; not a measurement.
{"formula": "Rb2LiDyBr6", "space_group": "Fm-3m", "property": "relaxed structure and formation energy", "method": {"name": "r²SCAN+rVV10", "program": "our DFT code", "known_error": "On compounds with a large volume per atom in our tests, it missed measured formation enthalpies by 0.06 eV per atom and volumes by 1.7% on average. Its competing phases and elements may have used any of our builds. Put on one zero, their energies agreed within 0.13 meV per atom in nine of ten, but about one magnetic run in fifty ended in another state."}, "notes": ["A learned potential took the relaxation's first steps, and DFT finished it. No distortion of lower symmetry was looked for, except any that an order of spins or orbitals brings, so the crystal may be unstable against one.", "The hull is built from a list of measured and predicted phases of these elements, in the same method. Most of those were relaxed by a learned potential and then loosely by DFT, which in a few left the potential's cell as it was.", "Our list of phases has no other structure of this formula, so none was compared.", "Dy is calculated as trivalent, with its 4f electrons held in the core, so their moment and levels are left out. Its PAW file is pslibrary's, regenerated with an added f projector that was set by agreement with VASP.", "Holding 4f in the core leaves false steps in formation energy from one lanthanide to the next. The energy above the hull mostly cancels these steps. A frozen 4f shell overstates the lanthanides' contraction. In our r²SCAN tests against measured cells, insulators' volumes were typically 2% too large with Pr or Nd and 1 to 2% too small with Dy to Tm, against 0.5% too large with Y, La or Lu.", "The gap in r²SCAN+rVV10 is usually too narrow, but the 4f levels that are left out, above all Pr's and Tb's, can really lie inside a wide gap, and make the real one narrower still."], "structure": {"cell": {"a": 10.848}, "sites": [["Rb", "8c", 0.25, 0.25, 0.25], ["Li", "4a", 0, 0, 0], ["Dy", "4b", 0.5, 0.5, 0.5], ["Br", "24e", 0.246, 0, 0]], "relaxed_in": "r²SCAN+rVV10", "before_relaxation": {"source": "a calculated one from the Materials Project", "space_group": "Fm-3m", "cell": {"a": 11.082}, "sites": [["Rb", "8c", 0.25, 0.25, 0.25], ["Li", "4a", 0, 0, 0], ["Dy", "4b", 0.5, 0.5, 0.5], ["Br", "24e", 0.2476, 0, 0]]}}, "values": {"formation_energy_eV_per_atom": -2.034, "energy_above_hull_meV_per_atom": 11, "band_gap_eV": 4.65, "gap_is_direct": true, "least_direct_gap_eV": 4.65, "density_g_per_cm3": 4.27, "volume_Å3_per_atom": 31.92, "magnetic_order_without_4f_moments": "none", "dimensions_of_bonding": 3, "is_polar": false, "nearest_neighbours_Å": {"Li–Br": 2.67, "Dy–Br": 2.76, "Rb–Br": 3.84}, "neighbours": {"Rb": "12 Br at 3.84 Å [RbBr₁₂ cuboctahedron]", "Li": "6 Br at 2.67 Å [LiBr₆ octahedron]", "Dy": "6 Br at 2.76 Å [DyBr₆ octahedron]", "Br": "1 Li at 2.67 Å, 1 Dy at 2.76 Å and 4 Rb at 3.84 Å"}, "lowest_mixture_of_other_formulas": [{"formula": "Rb2DyBr5", "space_group": "Pnma", "share_of_atoms": 0.8, "formation_energy_eV_per_atom": -2.123, "structure_is_by_analogy": true}, {"formula": "LiBr", "space_group": "Fm-3m", "share_of_atoms": 0.2, "formation_energy_eV_per_atom": -1.736, "structure_is_from": "the Materials Project"}], "energy_above_that_mixture_meV_per_atom": 11}, "measured": ["Measured at an unlisted temperature, in space group I4/mmm: a = 7.699 Å and c = 11.032 Å (Bohnsack and Meyer, Zeitschrift für Kristallographie - New Crystal Structures 212, 2, 1997; COD 8103979). The relaxed volume is 2.4% smaller. The relaxed crystal is more symmetric than the measured one: its cell's shape differs by strains of up to 0.9%, and its atoms are displaced by up to 0.04 Å.", "Measured on Rb2LiDyBr6 (I4/mmm): volume 32.70 Å³/atom (diffraction)."], "notes_on_the_results": {"notes": ["Through its 6 Br, Li shares corners with 6 Dy. Through its 6 Br, Dy shares corners with 6 Li. That count leaves out Rb.", "The formation energy is relative to bcc Rb, bcc Li, hcp Dy (taken without spin, though weak 5d moments would lower that metal by about 20 meV per atom in r²SCAN with 4f frozen) and solid Br₂.", "The relaxed crystal is itself among the listed phases, one from the Materials Project, and the Materials Project or the COD lists a sample in its space group.", "No moments survive from a start with parallel spins.", "The band gap is direct, at Γ."]}, "run_times": {"relaxation_and_ground_state": ["The learned potential PET-OMat, first guess at the structure, which DFT may not use (10 atoms): 13 s on 4 vCPUs (AMD EPYC).", "Our DFT code, r²SCAN+rVV10 single point, 2 runs (10 atoms): 8 s (3×3×3 k-mesh, spin-polarised) and 8 s (5×5×5 k-mesh) on 4 vCPUs (AMD EPYC).", "Our DFT code, r²SCAN+rVV10 relaxation (10 atoms, 3×3×3 k-mesh, 6 steps): 11 s on 4 vCPUs (AMD EPYC).", "Our DFT code, r²SCAN+rVV10 single point with band energies, 2 runs (10 atoms, 3×3×3 k-mesh): 6 s (bands at 2 k-points) and 9 s (bands at 20 k-points) on 4 vCPUs (AMD EPYC).", "Together these used 3.7 vCPU-minutes."]}}